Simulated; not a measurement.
{"formula": "Li3Al2", "space_group": "R-3m", "property": "relaxed structure and ground state", "method": {"name": "optB86b-vdW", "program": "VASP 6.6.1", "in_general": "The crystal is relaxed with density functional theory in VASP, a plane-wave PAW code, using optB86b-vdW, a nonlocal van der Waals functional, with spin. DFT starts from a learned potential's guess (PET-MAD or PET-OMat) where that lies near the starting structure, and from the starting structure too where the guess goes far. A few collinear magnetic orders are tried wherever a moment survives, and the relaxation keeps the starting symmetry unless such an order lowers it. All this is at 0 K, for perfectly ordered crystals, without zero-point energy, spin–orbit coupling or a Hubbard U. VASP gives the energies, forces and stresses, and our own optimiser moves the atoms and the cell, with the stress corrected for the finite cutoff."}, "values": {"volume_Å3_per_atom": 16.07, "density_g_per_cm3": 1.55, "formation_energy_eV_per_atom": -0.2, "band_gap_eV": 0.0, "magnetic_order": "none"}, "structure": {"cell": {"a": 4.454, "c": 14.03}, "sites": [["Li", "3a", 0, 0, 0], ["Li", "6c", 0, 0, 0.4026], ["Al", "6c", 0, 0, 0.1979]], "relaxed_in": "optB86b-vdW", "starting_structure": "a calculated one from the Materials Project", "before_relaxation": {"space_group": "R-3m", "cell": {"a": 4.434, "c": 14.119}, "sites": [["Li", "3a", 0, 0, 0], ["Li", "6c", 0, 0, 0.4022], ["Al", "6c", 0, 0, 0.1964]]}}, "notes_on_the_results": {"notes": ["Relaxed Li₃Al₂: space group R-3m, 5 atoms in the primitive cell, 16.07 Å³ per atom, 1.55 g/cm³", "Neighbours: Li1 has 6 Li at 2.75 Å and 8 Al (2 at 2.78 and 6 at 3.20 Å). Li2 has 7 Li (1 at 2.73, 3 at 2.75 and 3 at 3.22 Å) and 7 Al (3 at 2.73, 1 at 2.87 and 3 at 3.14 Å). Al has 3 Al at 2.72 Å and 11 Li at 2.73 to 3.20 Å.", "Formation energy: −0.200 eV per atom, from bcc Li (space group Im-3m) and fcc Al (space group Fm-3m).", "Magnetism: no moments survive from a start with parallel spins.", "Band gap (optB86b-vdW): none, so it is a metal. The density of states at the Fermi level, averaged over about 0.1 eV, is 0.20 per eV per atom."]}, "run_times": {"this_calculation": ["VASP, optB86b-vdW single point, 2 runs (5 atoms): 13 s (4×4×4 k-mesh, spin-polarised, light settings) and 16 s (675 k-points) on 16 vCPUs (AMD EPYC).", "The learned potential PET-OMat, finite-difference Hessian to precondition DFT's relaxation, 2 runs (5 atoms): 9 s each on 4 vCPUs (AMD EPYC).", "VASP, optB86b-vdW relaxation, 2 runs (5 atoms): 38 s (675 k-points, 3 steps) and 48 s (245 k-points, 4 steps) on 16 vCPUs (AMD EPYC).", "VASP, optB86b-vdW single point with band energies (5 atoms, 675 k-points, bands at 165 k-points): 23 s on 16 vCPUs (AMD EPYC).", "Together these used 38 vCPU-minutes."]}}